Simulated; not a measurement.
{"material": "amorphous Al₀.₅Ta₀.₅O₁.₇₁N₀.₁₉ on monolayer MoSe₂", "family": "amorphous insulators on monolayer channels", "design": {"channel": "MoSe2", "host": "Ta", "guest": "Al", "share": 0.5, "nitrogen": 0.1}, "what": "one periodic stack of amorphous Al₀.₅Ta₀.₅O₁.₇₁N₀.₁₉ and monolayer MoSe₂, with two interfaces", "formula": "Al22Mo12Ta22H8N8O80Se24", "method": "A stack is periodic, with one perfect trigonal prismatic sheet of 12 formula units between the two faces of a film of the insulator. The film was melted and quenched alone by the learned potential PET-MAD, with every mass set to 25 u, and four hydrogens on each face, which extra anions balance (two H₂O in an oxide). Restraints kept it within 21 Å, the anions apart, and each hydrogen on an anion near its face. That potential, with D3's dispersion, laid the sheet on the film and set the stack's height. Then r²SCAN+rVV10 relaxed its atoms for up to about eight steps at Γ, and r²SCAN at one other k-point lined up the sheet and the film's middle by the potentials at their atoms. The insulator's edges are medians over 6 cells of the glass alone, which PET-MAD quenched and r²SCAN relaxed. They are from PBE0 with 1/ε∞ of exact exchange, in one snapshot of PET-MAD's zero-point and 300 K vibrations. The sheet is cut from the 2H crystal, as r²SCAN+rVV10 relaxes that. Its edges are the free sheet's in HSE06, each moved as spin–orbit coupling moves r²SCAN's. The code is our DFT code, but for the crystal, the spin–orbit shifts and the glass's ε∞, which are VASP's.", "check_against_measurements": {"summary": "This method failed its check, against 20 barriers for holes by photoemission on MoS₂ and WS₂ of one or more layers. A change of insulator was 1.31 eV off (root mean square), where 0.5 was allowed and predicting no change gives 1.28. The values were 1.0 eV off, and the worst, one each of TiO₂ and ZnO, 2.5 eV. Three changes of channel on silica were 0.95 eV off, against 0.57. Six conduction edges by internal photoemission were from 0.4 eV too low to 1.4 eV too high. These figures are from before hydrogen was tethered to the anions in the melt. The channel's gap, which the barrier for electrons subtracts, is unchecked, as are the density, the permittivity and the bonds.", "properties": {}}, "caveats": ["The barriers rest on the dipoles of the film's faces, which the potential and the assumed amount of hydrogen set, and the standard errors leave that out. The potential feels no long-range field, and nothing keeps a film unpolarised. So a stack's barriers are for the film's middle, between faces whose own can differ by 2 eV. An insulator that is grown on a sheet may meet it quite differently, and its screening of the sheet's gap isn't included.", "A stack has a gap if r²SCAN gives it over 0.3 eV at its one k-point. The others are averaged in, and the mean is unsound if they are the majority.", "By our own rule, a cell is partly crystallised if its cations' strongest Bragg peak is over half a perfect crystal's. Glassy ones have 0.15 to 0.4 of it, and some lie between.", "The hybrid's gaps of these glasses can miss those of real films by about 2 eV either way. Silica's is 9.9 eV against a measured 8.9 (Afanas'ev and Stesmans, 2000).", "The quick quench leaves defects in some films, such as molecules of water, or silicon with under four anions."], "this_stack": {"electron_barrier_ev": 1.182, "hole_barrier_ev": 2.348, "r2scan_gap_at_one_k_point_ev": 1.997}, "mean_of_all_stacks": {"electron_barrier_ev": 0.963, "hole_barrier_ev": 2.58, "percent_with_a_gap": 100.0}, "partly_crystallised": false, "strongest_bragg_peak_of_the_cations": 0.216, "closest_pair_across_without_hydrogen": {"atoms": "Se–O", "angstrom": 3.01}, "hydrogens_on_no_anion": 0, "oxygens_with_two_or_more_hydrogens": 1, "quench_ps": 14.1, "structure_from_learned_potential": {"lattice_angstrom": [[11.46, 0.0, 0.0], [-5.73, 9.924, 0.0], [0.0, 0.0, 26.507]], "sites_fractional": [["Mo", 0.1633, 0.6639, 0.0617], ["Se", 0.8291, 0.3307, 0.9992], ["Se", 0.8293, 0.3285, 0.1239], ["Mo", 0.3289, 0.9977, 0.0612], ["Se", 0.9962, 0.6626, 0.0001], ["Se", 0.9967, 0.6641, 0.1244], ["Mo", 0.1619, 0.1621, 0.0603], ["Se", 0.8289, 0.8307, 0.9998], ["Se", 0.8293, 0.831, 0.1244], ["Mo", 0.3305, 0.4975, 0.0605], ["Se", 0.9949, 0.1631, 0.9985], ["Se", 0.9969, 0.1639, 0.1234], ["Mo", 0.497, 0.8301, 0.0615], ["Se", 0.1628, 0.4974, 0.9987], ["Se", 0.1643, 0.4971, 0.123], ["Mo", 0.497, 0.3301, 0.0607], ["Se", 0.1614, 0.995, 0.9983], ["Se", 0.1626, 0.998, 0.1237], ["Mo", 0.663, 0.6638, 0.062], ["Se", 0.33, 0.33, 0.998], ["Se", 0.3285, 0.3289, 0.1215], ["Mo", 0.8292, 0.997, 0.0616], ["Se", 0.498, 0.6644, 0.9986], ["Se", 0.4952, 0.6628, 0.124], ["Mo", 0.6621, 0.1629, 0.0613], ["Se", 0.3297, 0.8305, 0.9997], ["Se", 0.3302, 0.8312, 0.1237], ["Mo", 0.8297, 0.4967, 0.0624], ["Se", 0.4961, 0.1631, 0.9985], ["Se", 0.4958, 0.1637, 0.1235], ["Mo", 0.9961, 0.8305, 0.0617], ["Se", 0.6658, 0.4985, 0.9998], ["Se", 0.6617, 0.4963, 0.1242], ["Mo", 0.9963, 0.3301, 0.0612], ["Se", 0.6631, 0.9969, 0.9989], ["Se", 0.6624, 0.9968, 0.1239], ["N", 0.6935, 0.925, 0.7495], ["O", 0.7024, 0.1665, 0.735], ["Ta", 0.5166, 0.1386, 0.755], ["O", 0.8323, 0.8313, 0.2868], ["Al", 0.4448, 0.1787, 0.6582], ["N", 0.0851, 0.95, 0.5533], ["O", 0.2232, 0.5594, 0.4105], ["O", 0.9646, 0.1991, 0.7616], ["N", 0.4383, 0.2353, 0.7236], ["O", 0.8023, 0.4075, 0.345], ["O", 0.8707, 0.7197, 0.5269], ["O", 0.6038, 0.6698, 0.3599], ["O", 0.8928, 0.1785, 0.5455], ["O", 0.6456, 0.0499, 0.5125], ["Ta", 0.22, 0.1534, 0.3306], ["Al", 0.7687, 0.9986, 0.5285], ["O", 0.5104, 0.1054, 0.4363], ["O", 0.3208, 0.802, 0.8762], ["O", 0.9234, 0.2216, 0.6754], ["O", 0.436, 0.3969, 0.642], ["N", 0.6786, 0.0022, 0.4027], ["O", 0.7402, 0.7191, 0.7194], ["O", 0.9796, 0.426, 0.6066], ["O", 0.1681, 0.3694, 0.5981], ["O", 0.6318, 0.3469, 0.2516], ["O", 0.2906, 0.1306, 0.6278], ["O", 0.2401, 0.673, 0.7419], ["O", 0.2229, 0.3414, 0.4617], ["Ta", 0.5698, 0.5262, 0.4015], ["N", 0.9526, 0.2535, 0.4381], ["Al", 0.6653, 0.7419, 0.2995], ["Ta", 0.9227, 0.8078, 0.7205], ["O", 0.495, 0.0636, 0.6831], ["Ta", 0.2731, 0.0856, 0.5504], ["Ta", 0.9168, 0.3559, 0.4875], ["N", 0.3956, 0.9699, 0.7847], ["O", 0.6101, 0.8274, 0.5456], ["Ta", 0.5778, 0.9606, 0.3422], ["O", 0.6351, 0.6487, 0.6145], ["Al", 0.8682, 0.5371, 0.3917], ["O", 0.6847, 0.722, 0.824], ["O", 0.4442, 0.8113, 0.4627], ["Al", 0.9724, 0.6987, 0.8363], ["O", 0.5127, 0.4065, 0.3423], ["O", 0.0825, 0.4647, 0.5166], ["O", 0.9531, 0.4448, 0.742], ["O", 0.3509, 0.2078, 0.283], ["Al", 0.3448, 0.6576, 0.697], ["Al", 0.4459, 0.7325, 0.5206], ["Ta", 0.6222, 0.1667, 0.5658], ["O", 0.3657, 0.403, 0.2312], ["O", 0.9891, 0.6943, 0.3683], ["Al", 0.0428, 0.1717, 0.7034], ["Al", 0.2555, 0.2789, 0.6248], ["O", 0.9745, 0.9999, 0.7264], ["Ta", 0.7403, 0.2931, 0.2913], ["O", 0.4305, 0.063, 0.5594], ["O", 0.0183, 0.8855, 0.4443], ["O", 0.2202, 0.815, 0.4237], ["O", 0.7966, 0.5457, 0.611], ["O", 0.9042, 0.4525, 0.2438], ["Ta", 0.3185, 0.7909, 0.8062], ["O", 0.4067, 0.8308, 0.361], ["Al", 0.6886, 0.8114, 0.5995], ["Al", 0.0149, 0.2661, 0.2835], ["O", 0.2924, 0.2656, 0.554], ["O", 0.8781, 0.9937, 0.8387], ["O", 0.0797, 0.6677, 0.5796], ["Al", 0.0635, 0.6109, 0.7462], ["Al", 0.8573, 0.0644, 0.4199], ["O", 0.9414, 0.0406, 0.3717], ["Ta", 0.6293, 0.9862, 0.687], ["Ta", 0.5987, 0.4732, 0.6031], ["N", 0.5597, 0.4521, 0.884], ["O", 0.6876, 0.1123, 0.6182], ["O", 0.7207, 0.9213, 0.6491], ["Ta", 0.1091, 0.8653, 0.3927], ["O", 0.2812, 0.0794, 0.3837], ["O", 0.5997, 0.5899, 0.2638], ["Ta", 0.389, 0.3816, 0.7351], ["O", 0.7374, 0.5578, 0.4154], ["O", 0.1087, 0.6928, 0.8091], ["Al", 0.5603, 0.9934, 0.453], ["Ta", 0.9427, 0.7029, 0.5868], ["O", 0.0068, 0.7055, 0.7127], ["O", 0.3582, 0.5519, 0.5353], ["Ta", 0.9785, 0.2699, 0.6061], ["Al", 0.3167, 0.7375, 0.4146], ["O", 0.0577, 0.1349, 0.6325], ["Al", 0.4035, 0.1669, 0.4324], ["O", 0.5494, 0.4473, 0.5378], ["O", 0.2171, 0.2937, 0.6943], ["Al", 0.8658, 0.0293, 0.7778], ["O", 0.5796, 0.4964, 0.765], ["O", 0.4957, 0.5761, 0.4568], ["Ta", 0.1301, 0.3716, 0.4023], ["O", 0.8296, 0.5396, 0.824], ["O", 0.8472, 0.9269, 0.57], ["O", 0.5985, 0.2712, 0.8101], ["Al", 0.8816, 0.2787, 0.7333], ["O", 0.2469, 0.5914, 0.6448], ["O", 0.4572, 0.3426, 0.441], ["Ta", 0.6457, 0.4497, 0.8207], ["Al", 0.9968, 0.9793, 0.6046], ["O", 0.3121, 0.3391, 0.7935], ["O", 0.7537, 0.3132, 0.5276], ["O", 0.3196, 0.7385, 0.5562], ["Al", 0.9482, 0.9715, 0.3151], ["O", 0.0939, 0.9532, 0.3273], ["O", 0.2338, 0.3, 0.3662], ["O", 0.6189, 0.8687, 0.2954], ["O", 0.2904, 0.1019, 0.4825], ["O", 0.4535, 0.7427, 0.7995], ["O", 0.4736, 0.8237, 0.6857], ["O", 0.597, 0.1281, 0.3151], ["O", 0.0534, 0.3582, 0.3393], ["O", 0.0862, 0.379, 0.233], ["O", 0.4388, 0.5849, 0.7229], ["O", 0.5796, 0.2819, 0.6137], ["O", 0.063, 0.1386, 0.2864], ["O", 0.9516, 0.8327, 0.6414], ["O", 0.8428, 0.2135, 0.2744], ["Al", 0.8529, 0.837, 0.8476], ["O", 0.9418, 0.8055, 0.7927], ["N", 0.9348, 0.7743, 0.8879], ["Ta", 0.6006, 0.7343, 0.7657], ["O", 0.9156, 0.4793, 0.444], ["Ta", 0.5094, 0.406, 0.2719], ["O", 0.854, 0.9736, 0.477], ["Ta", 0.1883, 0.5698, 0.5783], ["Al", 0.9445, 0.8898, 0.502], ["Ta", 0.3795, 0.4163, 0.4977], ["H", 0.1826, 0.4354, 0.2312], ["H", 0.2904, 0.3143, 0.2249], ["H", 0.9861, 0.4431, 0.2373], ["H", 0.9301, 0.5462, 0.2467], ["H", 0.462, 0.3823, 0.8908], ["H", 0.315, 0.8051, 0.9123], ["H", 0.5798, 0.5408, 0.8997], ["H", 0.9229, 0.7498, 0.9246]]}, "structure_after_r2scan": {"lattice_angstrom": [[11.46, 0.0, 0.0], [-5.73, 9.924, 0.0], [0.0, 0.0, 26.507]], "sites_fractional": [["Mo", 0.1166, 0.6168, 0.0624], ["Se", 0.7827, 0.2834, 0.0003], ["Se", 0.7836, 0.2819, 0.1258], ["Mo", 0.2833, 0.951, 0.0627], ["Se", 0.9489, 0.6154, 0.0005], ["Se", 0.951, 0.6175, 0.1257], ["Mo", 0.1152, 0.1156, 0.0619], ["Se", 0.7821, 0.7836, 0.0007], ["Se", 0.7836, 0.7842, 0.126], ["Mo", 0.2841, 0.4507, 0.0619], ["Se", 0.9488, 0.1161, 0.9994], ["Se", 0.9507, 0.1175, 0.1255], ["Mo", 0.4509, 0.7834, 0.0627], ["Se", 0.1167, 0.4502, 0.9994], ["Se", 0.1177, 0.4509, 0.124], ["Mo", 0.45, 0.2828, 0.0628], ["Se", 0.1164, 0.9493, 0.9997], ["Se", 0.1164, 0.9507, 0.1253], ["Mo", 0.6165, 0.617, 0.0635], ["Se", 0.2839, 0.283, 0.9995], ["Se", 0.2808, 0.2816, 0.1239], ["Mo", 0.7834, 0.9508, 0.063], ["Se", 0.4516, 0.6174, 0.9998], ["Se", 0.4491, 0.6165, 0.1256], ["Mo", 0.6162, 0.1164, 0.0629], ["Se", 0.2837, 0.7838, 0.0006], ["Se", 0.2836, 0.7836, 0.1252], ["Mo", 0.7836, 0.4496, 0.0637], ["Se", 0.4503, 0.1171, 0.9999], ["Se", 0.4497, 0.1167, 0.1258], ["Mo", 0.9498, 0.7835, 0.0629], ["Se", 0.6182, 0.4504, 0.0014], ["Se", 0.6159, 0.4497, 0.1261], ["Mo", 0.9501, 0.2831, 0.0623], ["Se", 0.617, 0.9506, 0.0001], ["Se", 0.6165, 0.9499, 0.1258], ["N", 0.7132, 0.9515, 0.7496], ["O", 0.7146, 0.1802, 0.7323], ["Ta", 0.5276, 0.1469, 0.754], ["O", 0.8467, 0.8459, 0.2862], ["Al", 0.4586, 0.1862, 0.6568], ["N", 0.098, 0.9614, 0.5532], ["O", 0.2394, 0.5745, 0.4119], ["O", 0.982, 0.2178, 0.761], ["N", 0.4531, 0.2445, 0.7214], ["O", 0.814, 0.419, 0.3474], ["O", 0.8847, 0.7314, 0.5267], ["O", 0.6246, 0.6918, 0.3615], ["O", 0.9071, 0.1926, 0.5443], ["O", 0.6619, 0.0641, 0.511], ["Ta", 0.2339, 0.1686, 0.332], ["Al", 0.7824, 0.0117, 0.5278], ["O", 0.5241, 0.1198, 0.4371], ["O", 0.3252, 0.817, 0.8755], ["O", 0.9366, 0.2333, 0.6749], ["O", 0.45, 0.4093, 0.6423], ["N", 0.6929, 0.0184, 0.4012], ["O", 0.748, 0.7364, 0.7178], ["O", 0.9929, 0.438, 0.6065], ["O", 0.1822, 0.383, 0.5985], ["O", 0.6481, 0.3663, 0.2536], ["O", 0.3044, 0.1424, 0.6273], ["O", 0.2463, 0.6815, 0.7413], ["O", 0.2341, 0.3511, 0.4629], ["Ta", 0.5856, 0.545, 0.4018], ["N", 0.9649, 0.2648, 0.4385], ["Al", 0.6798, 0.7593, 0.2999], ["Ta", 0.9308, 0.8203, 0.7202], ["O", 0.5058, 0.0685, 0.6813], ["Ta", 0.2865, 0.0972, 0.5508], ["Ta", 0.9294, 0.3659, 0.4887], ["N", 0.3991, 0.9795, 0.7825], ["O", 0.6237, 0.84, 0.5448], ["Ta", 0.5906, 0.977, 0.3412], ["O", 0.6486, 0.6605, 0.6133], ["Al", 0.8817, 0.5498, 0.3935], ["O", 0.6933, 0.7459, 0.8202], ["O", 0.4604, 0.8251, 0.4617], ["Al", 0.9759, 0.7075, 0.8367], ["O", 0.5259, 0.4279, 0.3428], ["O", 0.0973, 0.4748, 0.5166], ["O", 0.9601, 0.4565, 0.7411], ["O", 0.3659, 0.2271, 0.285], ["Al", 0.3555, 0.6666, 0.6985], ["Al", 0.4611, 0.7412, 0.5185], ["Ta", 0.6357, 0.1781, 0.5648], ["O", 0.3843, 0.4142, 0.2267], ["O", 0.0022, 0.7064, 0.3697], ["Al", 0.0571, 0.1854, 0.703], ["Al", 0.2701, 0.2921, 0.6247], ["O", 0.9879, 0.0141, 0.7269], ["Ta", 0.7529, 0.3066, 0.2932], ["O", 0.4436, 0.0734, 0.559], ["O", 0.0332, 0.8998, 0.4446], ["O", 0.2353, 0.8299, 0.4244], ["O", 0.8115, 0.5577, 0.6108], ["O", 0.9101, 0.4515, 0.2425], ["Ta", 0.3231, 0.8024, 0.8052], ["O", 0.4205, 0.8464, 0.3608], ["Al", 0.7026, 0.8232, 0.5985], ["Al", 0.0263, 0.277, 0.2861], ["O", 0.3036, 0.2773, 0.5547], ["O", 0.897, 0.0115, 0.8389], ["O", 0.0945, 0.6798, 0.579], ["Al", 0.0702, 0.6227, 0.7457], ["Al", 0.8709, 0.0767, 0.4193], ["O", 0.957, 0.054, 0.3716], ["Ta", 0.645, 0.9998, 0.6864], ["Ta", 0.6135, 0.4846, 0.6036], ["N", 0.5463, 0.4562, 0.8766], ["O", 0.7046, 0.1254, 0.6167], ["O", 0.734, 0.9328, 0.6481], ["Ta", 0.1232, 0.8783, 0.393], ["O", 0.2951, 0.0935, 0.3848], ["O", 0.6085, 0.607, 0.2649], ["Ta", 0.4064, 0.3923, 0.7341], ["O", 0.7512, 0.5718, 0.4168], ["O", 0.1119, 0.7031, 0.8081], ["Al", 0.5742, 0.0069, 0.4521], ["Ta", 0.9577, 0.7158, 0.5865], ["O", 0.0125, 0.7156, 0.7118], ["O", 0.3716, 0.562, 0.5357], ["Ta", 0.9922, 0.2826, 0.6057], ["Al", 0.3314, 0.7525, 0.4144], ["O", 0.072, 0.1479, 0.6323], ["Al", 0.4177, 0.1818, 0.4328], ["O", 0.5621, 0.4563, 0.5385], ["O", 0.2321, 0.3053, 0.6946], ["Al", 0.8851, 0.0491, 0.7786], ["O", 0.5995, 0.499, 0.7615], ["O", 0.5072, 0.5892, 0.4579], ["Ta", 0.1436, 0.386, 0.404], ["O", 0.8337, 0.5451, 0.828], ["O", 0.8616, 0.9408, 0.5693], ["O", 0.6065, 0.2715, 0.8098], ["Al", 0.8934, 0.2912, 0.7321], ["O", 0.2672, 0.6099, 0.6435], ["O", 0.4719, 0.3578, 0.4414], ["Ta", 0.6515, 0.4508, 0.82], ["Al", 0.01, 0.9916, 0.6045], ["O", 0.3347, 0.348, 0.7935], ["O", 0.7657, 0.3271, 0.5277], ["O", 0.3343, 0.7505, 0.5532], ["Al", 0.9639, 0.9847, 0.3148], ["O", 0.1092, 0.9665, 0.3276], ["O", 0.2473, 0.3146, 0.3678], ["O", 0.6333, 0.8855, 0.2948], ["O", 0.3057, 0.1204, 0.4833], ["O", 0.4644, 0.7637, 0.7981], ["O", 0.4953, 0.8296, 0.6918], ["O", 0.6032, 0.1426, 0.3152], ["O", 0.0701, 0.374, 0.3408], ["O", 0.0936, 0.387, 0.2348], ["O", 0.4481, 0.5926, 0.7247], ["O", 0.5934, 0.292, 0.6134], ["O", 0.0784, 0.1527, 0.2874], ["O", 0.9641, 0.8451, 0.641], ["O", 0.853, 0.221, 0.2805], ["Al", 0.8609, 0.8508, 0.8471], ["O", 0.943, 0.811, 0.7922], ["N", 0.9405, 0.7863, 0.8877], ["Ta", 0.6107, 0.7585, 0.7629], ["O", 0.9305, 0.4912, 0.4453], ["Ta", 0.5235, 0.4231, 0.2717], ["O", 0.8663, 0.9846, 0.4763], ["Ta", 0.2059, 0.5835, 0.5771], ["Al", 0.957, 0.9014, 0.5019], ["Ta", 0.3925, 0.4247, 0.4978], ["H", 0.1894, 0.4458, 0.2315], ["H", 0.3076, 0.3245, 0.2232], ["H", 0.993, 0.4438, 0.2349], ["H", 0.9162, 0.5323, 0.2287], ["H", 0.445, 0.4128, 0.8718], ["H", 0.2899, 0.7806, 0.9084], ["H", 0.5763, 0.514, 0.908], ["H", 0.9363, 0.7717, 0.925]]}, "definitions": "The barrier for holes is the channel's valence edge less the insulator's, and that for electrons is the insulator's conduction edge less the channel's. By our own rule, the glass's valence edge passes over one filled level for every 20 anions, which in oxides usually puts it 0.2 to 0.7 eV under the highest, and with nitrogen can put it further. Its conduction edge passes over up to as many empty levels that are spread over fewer than ten atoms.", "run_times": ["r²SCAN and HSE06 on the channel in our DFT code, 2 runs (3 to 12 atoms): 10 to 58 s each on 16 vCPUs (AMD EPYC).", "melt, quench and vibrations of the glass with PET-MAD, 6 runs (110 atoms): 1,590 to 1,681 s each on 4 vCPUs (AMD EPYC).", "r²SCAN relaxation of the glass in our DFT code, 6 runs (110 atoms): 153 to 321 s each on 16 vCPUs (AMD EPYC, Intel Xeon).", "levels of the glass in our DFT code, once with HSE06 and twice with dielectric-dependent PBE0, 6 runs (110 atoms): 190 to 351 s each on 16 vCPUs (AMD EPYC).", "melt and quench of the film with PET-MAD, 16 runs (140 atoms): 858 to 1,289 s each on 4 vCPUs (Intel Xeon).", "relaxation of the sheet on the film with PET-MAD and D3, 16 runs (176 atoms): 309 to 745 s each on 4 vCPUs (AMD EPYC, Intel Xeon).", "r²SCAN+rVV10 relaxation of the stack in our DFT code, 16 runs (176 atoms): 89 to 219 s each on 16 vCPUs (AMD EPYC, Intel Xeon)."]}